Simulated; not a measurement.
{"formula": "Sc8As4Se3", "space_group": "C2/m", "property": "orbital make-up of the electronic states", "method": {"name": "r²SCAN, with Löwdin's projections of the states", "program": "our DFT code", "known_error": "In our tests on 61 crystals, our DFT code and VASP agreed within 0.05 eV on a centre and 1 point on a share nine times in ten, but another choice of orbitals often changes a share by 10 to 60% of itself, and typically moves a centre by 0.1 eV, or by 0.3 for an early metal's d and 0.7 for a metal's p."}, "notes": ["Our DFT code projects the states on free atoms' orbitals, made orthogonal by Löwdin's method, and our own script averages over energy, so counts and shares are approximate.", "A shell's centre is the mean energy of the middle 80% of its filled states, over all its element's atoms, and its marks are the means around their 10% and 90% points. Its count includes its share of the bonds, so a formally empty shell has one too.", "Energies are from the Fermi level, and states are counted down to −17 eV. A shell may have gaps between its marks, so its centre is a mean and needn't be a level. Weight in a distant band can pull a mark far out, and the centre too.", "Densities of states are of both spins, and are converged to about 5%, except beside narrow peaks and in dips. Those at the Fermi level are averaged over about 0.1 eV, so beside a steep edge they take in its tail.", "The rest of the states lies in shells that aren't named, such as most elements' outer s, or in no orbital, as between the atoms. Most metals' empty p shells aren't projected on, so their neighbours' counts and shares take in part of that weight.", "The d shell of Sc is wide enough to take in part of the neighbours' states, so its weight in the filled states and at the Fermi level can be too high.", "These states are calculated without spin–orbit coupling, which would split Se 4p."], "values": {"filled_shells": {"Sc 3d": {"electrons_per_atom": 1.9, "centre_eV": -2.85, "lower_mark_eV": null, "upper_mark_eV": -0.3}, "As 4s": {"electrons_per_atom": 1.6, "centre_eV": -11.52, "lower_mark_eV": -12.0, "upper_mark_eV": -10.5}, "As 4p": {"electrons_per_atom": 4.1, "centre_eV": -3.36, "lower_mark_eV": -5.2, "upper_mark_eV": -2.2}, "Se 4p": {"electrons_per_atom": 4.7, "centre_eV": -5.03, "lower_mark_eV": -6.0, "upper_mark_eV": -3.4}}, "states_at_the_fermi_level_per_eV_per_atom": 0.48, "mean_states_per_eV_per_atom_in_ranges_from_the_fermi_level": {"−1.5 to 0 eV": 0.27, "−0.3 to 0 eV": 0.39, "0 to 0.3 eV": 0.46, "0 to 1.5 eV": 0.82}, "shares_at_the_fermi_level_percent": {"Sc 3d": 87, "As 4p": 4, "Se 4p": 3, "the rest": 7}, "states_at_the_fermi_level_per_eV_per_atom_of_its_element": {"Sc 3d": 0.78, "As 4s": 0.002, "As 4p": 0.065, "Se 4p": 0.062}}, "structure": {"cell": {"a": 10.84, "b": 10.855, "c": 7.668, "beta": 134.85}, "sites": [["Sc", "4g", 0, 0.2464, 0], ["Sc", "4h", 0, 0.2551, 0.5], ["Sc", "4i", 0.2474, 0, 0.4881], ["Sc", "4i", 0.2515, 0, 0.0056], ["As", "2a", 0, 0, 0], ["As", "2d", 0, 0.5, 0.5], ["As", "4e", 0.25, 0.25, 0], ["Se", "2c", 0, 0, 0.5], ["Se", "4f", 0.25, 0.25, 0.5]], "relaxed_in": "r²SCAN", "starting_structure": "a calculated one from the Alexandria database"}, "ground_state": {"method": "r²SCAN", "program": "our DFT code", "energy_above_hull_meV_per_atom": 52, "magnetic_order": "none"}, "notes_on_the_results": {"notes": ["Part of Sc 3d lies far down, among the s bands, which pull its lower mark down to −7.8 eV, so that isn't given as a value.", "Within 1.5 eV of the Fermi level the density of states, per eV and atom and averaged over about 0.1 eV, is highest (1.46) at the upper end of that range. Within 1.5 eV of the Fermi level it is lowest (0.013) at −1.40 eV."]}, "run_times": {"this_property": ["Our DFT code, r²SCAN single point with density of states (15 atoms, 252 k-points, 1,452-point k-mesh for the density of states): 1.7 min on 16 vCPUs (AMD EPYC)."]}}